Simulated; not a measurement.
{"formula": "Fr4PoS", "space_group": "P4/mmm", "property": "Bader charges", "method": {"name": "r²SCAN+rVV10, with Bader's analysis of the density", "program": "our DFT code", "known_error": "In our tests on over 100 crystals, our DFT code's and VASP's mean charges of an element differed by 0.01 e in the median, and by about 0.3 e at most, in perchlorates, where our DFT code's match a calculation with all the electrons."}, "notes": ["A Bader charge is not an oxidation state: in a salt it's usually smaller, and in an alloy it also counts how the atoms share the space.", "Our own script averages the atoms' charges, and gives any maximum of the density on a bond between two like atoms of a non-metal or metalloid to those atoms.", "The values leave out spin–orbit coupling.", "The remaining notes are on the crystal's structure and ground state.", "Nearly all the compounds of Fr and Po from which the hull is built are copies of like elements' compounds, so a missing competing phase is likelier than usual.", "Without spin–orbit coupling, the gap in r²SCAN+rVV10 of a compound of Pb, Bi or Po can be far wider than the real one, as it is in PbTe and Bi₂Te₃.", "With spin–orbit coupling a gap in r²SCAN+rVV10 is usually too narrow, so it needn't be nearer the real one than the gap without."], "values": {"mean_charges_e": {"Fr": 0.72, "Po": -1.39, "S": -1.51}, "mean_basin_volumes_Å3": {"Fr": 46.9, "Po": 67.3, "S": 45.6}}, "structure": {"cell": {"a": 6.067, "c": 8.925}, "sites": [["Fr", "4i", 0, 0.5, 0.2737], ["Po", "1a", 0, 0, 0], ["S", "1d", 0.5, 0.5, 0.5]], "relaxed_in": "r²SCAN+rVV10", "starting_structure": "a guess, made by putting other elements into another crystal's structure, with its cell estimated from like compounds, by learned potentials and a fit to DFT's volumes"}, "ground_state": {"method": "r²SCAN+rVV10", "program": "our DFT code", "energy_above_hull_meV_per_atom": 44, "magnetic_order": "none"}, "notes_on_the_results": {"notes": ["The basins leave out 9% of the cell, where the density is under 0.001 electrons per bohr³."]}, "run_times": {"this_property": ["Our DFT code, r²SCAN+rVV10 single point with Bader charges (6 atoms, 108 k-points): 30 s on 4 vCPUs (Intel Xeon)."]}}